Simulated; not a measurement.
{"formula": "CaCo2Ge2", "space_group": "I4/mmm", "property": "dilute substitutional solute", "of": {"solute": "Ga"}, "method": {"name": "r²SCAN supercell, relaxed in a fixed cell and corrected for its strain", "program": "dft", "known_error": "In pure non-magnetic metals, plain r²SCAN missed 22 measured heats of solution by 0.13 eV on average and up to 0.5, 32 changes of volume by 0.6 Å³ and up to 3.8, with transition metals' the worst, and 18 bindings with a vacancy by 0.07 eV and up to 0.2, and all three heats at saturation were 0.3 to 0.7 eV too high; no compound was checked; no magnet was checked in this functional."}, "notes": ["One atom of Ga took the place of one of Ge or Co or Ca in an antiferromagnetic supercell of 80 atoms that repeats every 11.2 Å, and the atoms were relaxed in the fixed cell. Each of three unlike sites was calculated."], "caution": "Some of these results are doubtful; see the notes after them.", "structure": {"cell": {"a": 3.946, "c": 10.279}, "sites": [["Ca", "2a", 0, 0, 0], ["Co", "4d", 0, 0.5, 0.25], ["Ge", "4e", 0, 0, 0.368]], "relaxed_in": "r²SCAN", "starting_structure": "a calculated one from the Materials Project"}, "values": {"heat_of_solution_from_its_element_eV": null, "heat_of_solution_at_saturation_eV": null, "change_of_volume_Å3_per_solute_atom": null}, "ground_state": {"method": "r²SCAN", "program": "dft", "energy_above_hull_meV_per_atom": 0, "magnetic_order": "antiferromagnetic", "kind_of_order_is_decided_in_this_method": false}, "notes_on_the_results": {"notes": ["With the Ga on Co, a check fails. It changes the moments of atoms over 5.1 Å away by up to 0.9 μB, so the supercell has left the crystal's magnetic state. So the numbers below are only as calculated, and none counts as a value.", "Its heat of solution on Ge is −0.06 eV, counted from α-Ga (space group Cmce), so dissolving it gives off heat. That is for the growth of the host that favours the solute most, with a chemical potential, counted from the element at 0 K, of −0.48 eV for Ge, in equilibrium with elemental Co and solid CaGe from the Materials Project. The heat would be 0.46 eV on Co and 1.45 eV on Ca, in the growth that favours each. So those differences needn't be site preferences. The Ga prefers the site of Ge to that of Co by 0.67 eV where the host is grown poorest in Ge, and the site of Ge to that of Co by 0.09 eV where it is poorest in Co or Ca. At saturation the heat on Ge is 0.35 eV, with chemical potentials, counted from the elements at 0 K, of −0.38 eV for Ga and −0.45 eV for Ge, in equilibrium with elemental Co, solid CoGa from the Materials Project and solid Ca₃Ga₂Ge₂ (structure by analogy). That heat depends on how stable solid Ca₃Ga₂Ge₂ really is, for which only a predicted structure was used. The higher the heat at saturation, the less dissolves.", "With the Ga on Ge, relaxing moves the nearest atoms: 4 Co by 0.03 Å outwards; 1 Ge by 0.02 Å inwards. The Ga stays on the site, and as nearest neighbours has 4 Co at 2.35 Å and 1 Ge at 2.68 Å. By the cell's stress and the host's bulk modulus, each atom of Ga would swell the crystal by 1.3 Å³, or 8% of a mean atom's volume. The Ga has next to no moment.", "On Ca the Ga would change the volume by −3.9 Å³, ends 1.08 Å off the site, and has 4 Co at 2.45 Å and 5 Ge at 2.83 Å.", "No site between the atoms was calculated. Each cell was relaxed again after the Ga had been pushed 0.3 Å off its place, so that no symmetry could hold it. That lowered the cell's energy by 0.45 eV for the lone Ga on Ca, and the results above are for that form. A lower form may still have been missed. Zero-point motion and the entropy of vibrations are left out.", "The remaining notes are on the crystal's structure and ground state.", "The magnetic order is undecided, since the lowest states are too close to rank with confidence. DFT often gives a metal weak moments that the real one lacks, so this one's may not be real."]}, "run_times": {"this_property": ["Choice of a supercell: 4 s on 16 vCPUs (AMD EPYC).", "r²SCAN single point, 7 runs (spin-polarised): from 16 s (10 atoms, 1,176 k-points) to 15 min (80 atoms, 147 k-points) on 16 vCPUs, summing to 38 min.", "r²SCAN single point (80 atoms, 147 k-points, spin-polarised): 23 min on 32 vCPUs (Intel Xeon).", "r²SCAN relaxation in a fixed cell, 10 runs (80 atoms, 16 k-points, spin-polarised): from 2.1 min (4 steps) to 16 min (8 steps) on 16 vCPUs (Intel Xeon), summing to 60 min.", "Together these used 38 vCPU-hours.", "Its runs, timed or not, include those on the perfect crystal, but not any shared ones behind its elements' energies and its competing phases."]}}